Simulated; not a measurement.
{"material": "amorphous As₄₀Te₃₃Se₂₇", "nominal_atomic_percent": {"As": 40.0, "Se": 27.0, "Te": 33.0}, "how_its_cells_were_made": "A learned potential (a NEP) cooled 6 melts of about 100 atoms (starting temperature 1200 K) at 0.7 K/ps, under 0.3 GPa, and another, PET-MAD, annealed them. VASP, in r²SCAN+rVV10 without spin, then relaxed each glass's atoms and volume at 0 K. The melts were cooled under a load, which was chosen to bring six trial glasses near their measured densities. So fast a quench leaves more disorder than a real glass has, and the composition may really crystallise or unmix.", "cell": "Number 1 of 6. One cell's values scatter about the glass's.", "atoms_in_the_cell": {"As": 40, "Se": 27, "Te": 33}, "structure": {"method": "A learned potential's quench, last relaxed in r²SCAN+rVV10 by our DFT code.", "cubic_cell_side_angstrom": 14.606, "positions_angstrom": {"As": [[7.03, 7.18, 9.7], [7.64, 14.13, 3.3], [4.15, 4.36, 8.65], [10.66, 2.56, 3.81], [7.47, 3.57, 10.08], [0.74, 11.42, 6.68], [5.36, 1.32, 8.08], [6.57, 8.94, 14.19], [12.85, 11.53, 0.32], [3.76, 6.56, 5.65], [4.18, 14.13, 2.8], [2.89, 0.34, 12.28], [12.24, 11.88, 2.72], [12.48, 12.6, 11.32], [2.72, 12.79, 9.57], [11.95, 4.35, 10.49], [10.12, 7.35, 8.19], [14.29, 10.57, 3.26], [6.69, 14.55, 6.5], [6.26, 12.63, 8.01], [0.33, 4.03, 3.72], [6.84, 9.07, 2.07], [0.32, 6.86, 11.26], [11.38, 13.0, 9.07], [12.84, 5.2, 4.42], [10.38, 12.65, 12.62], [13.93, 2.15, 0.47], [3.77, 8.16, 12.31], [12.28, 8.63, 5.78], [7.42, 3.33, 1.55], [4.99, 7.4, 2.33], [12.49, 4.49, 12.92], [12.12, 3.26, 5.8], [6.7, 12.66, 0.45], [14.09, 14.48, 11.98], [0.04, 3.19, 12.93], [10.47, 10.14, 12.4], [3.55, 9.04, 5.64], [0.69, 13.7, 1.59], [9.48, 10.87, 6.97]], "Se": [[1.31, 13.13, 12.78], [5.88, 6.72, 4.49], [7.84, 7.06, 7.43], [4.32, 1.18, 4.59], [11.61, 4.35, 2.49], [1.52, 1.3, 1.12], [4.21, 9.48, 14.29], [8.71, 12.59, 1.79], [12.78, 0.32, 13.97], [5.24, 4.3, 10.84], [12.84, 10.28, 11.64], [4.43, 6.7, 7.98], [13.19, 6.79, 12.97], [0.51, 11.96, 9.01], [7.47, 11.07, 13.39], [1.67, 5.98, 3.22], [2.33, 0.57, 9.93], [0.24, 10.3, 0.88], [5.69, 12.57, 3.82], [6.97, 1.2, 9.89], [9.41, 13.36, 10.5], [10.04, 9.7, 9.01], [12.56, 0.47, 8.82], [2.2, 12.86, 3.32], [9.95, 9.19, 5.28], [5.85, 3.5, 7.17], [8.66, 3.2, 12.18]], "Te": [[13.26, 0.04, 6.24], [9.66, 13.58, 4.92], [7.09, 0.16, 13.46], [7.12, 9.73, 10.3], [10.58, 2.11, 10.77], [0.41, 6.44, 1.01], [3.78, 12.66, 7.13], [1.46, 3.47, 6.04], [3.22, 9.26, 3.04], [3.89, 3.31, 3.18], [10.97, 9.72, 0.33], [8.5, 3.77, 4.8], [13.15, 14.33, 3.06], [8.76, 7.25, 2.35], [12.79, 11.24, 6.07], [1.82, 4.85, 13.82], [9.11, 1.58, 0.74], [6.91, 10.56, 6.53], [9.21, 6.5, 14.36], [6.86, 5.02, 14.18], [12.94, 8.34, 3.24], [13.33, 7.78, 9.34], [14.19, 5.68, 7.67], [5.08, 2.3, 0.89], [4.85, 13.2, 12.26], [9.14, 0.35, 7.32], [10.09, 4.38, 7.03], [1.33, 0.71, 5.87], [4.35, 9.72, 10.31], [1.34, 9.12, 12.09], [9.46, 6.5, 10.59], [14.26, 3.56, 9.49], [1.18, 8.82, 6.74]]}}, "density": {"method": "The volume that VASP's r²SCAN+rVV10 gave after the learned potential's quench.", "known_error": "It was about 4% under the measured density in 32 chalcogenide glasses and films.", "g_per_cm3": 4.98}, "thermal_conductivity": {"method": "Calculated by the harmonic theory of Allen and Feldman, in r²SCAN+rVV10 without spin, by our plane-wave PAW DFT code. That relaxed the cell's atoms again at its volume, to 0.003 eV/Å, and found its force constants by perturbation theory, at 300 eV and Γ. They were interpolated to 4×4×4 wavevectors, with the long-ranged forces of the Born charges. A mode's diffusivity sums its couplings to the others by the heat flux, and we gave that sum's delta function a Gaussian's standard deviation of 0.32 meV, which is four spacings of the lower half of the modes. The modes have Bose–Einstein statistics, and the structure is frozen at every temperature. Anharmonicity, the long free paths of sound waves, any electrons' heat and a film's interfaces are left out.", "known_error": "It usually reads low, and it failed its check on changes. For about 35 chalcogenide glasses and films at room temperature, it gave a median of about 0.75 of the measured value, and 0.6 to 1.15 for eight in ten. Most bulk selenides read about 0.7, as did Ge₂Sb₂Te₅, the best-measured film, while one laboratory's films and two Te-rich glasses mostly read high. It followed the changes among bulk Ge–Ga–Se glasses, but among like tellurides it did worse than assuming none. Other temperatures are unchecked, and many such glasses soften or crystallise below 600 K.", "at_300_k_w_per_m_k": 0.133, "along_x_y_and_z_at_300_k_w_per_m_k": [0.137, 0.124, 0.139], "by_temperature_w_per_m_k": {"100 K": 0.124, "150 K": 0.13, "200 K": 0.132, "250 K": 0.133, "300 K": 0.133, "400 K": 0.134, "500 K": 0.134, "600 K": 0.135}}, "dielectric_response": {"method": "Perturbation theory in r²SCAN+rVV10 by our DFT code, on one shifted k-point, with the ions' part from the harmonic modes at Γ. One soft mode can dominate that part in a cell.", "known_error": "These weren't checked against measurements, and defect levels in a quenched cell's gap can inflate them. In 99 chalcogenide cells the electronic constant was a median 6% above that of a method in VASP, and the static one 9%. In this cell, the program warned that the k-points may be too few for this response.", "electronic_dielectric_constant": 11.9, "static_dielectric_constant": 20.5, "mean_born_charges_e": {"As": 1.2, "Se": -1.32, "Te": -0.37}}, "run_times": ["r²SCAN+rVV10 relaxation, perturbation theory with a field and Allen–Feldman sums in our DFT code (100 atoms): 1,135 s on 16 vCPUs (AMD EPYC)."]}